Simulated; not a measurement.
{"material": "amorphous Ti₃₇Ta₃₃Nb₃₀ oxide", "nominal_atomic_percent": {"Nb": 9.05, "O": 69.83, "Ta": 9.95, "Ti": 11.16}, "how_its_cells_were_made": "The learned potential PET-MAD-S 1.6 cooled 6 melts of about 98 atoms (starting temperature 3700 to 4400 K) at 80 to 98 K/ps, with its pressure corrected to DFT's, to 45% of their starting temperature, and then to 300 K in a few ps. VASP, in r²SCAN+rVV10 without spin, then relaxed each glass's atoms and volume at 0 K. Springs kept the hot anions from pairing. So fast a quench leaves more disorder than a real glass has, and the composition may really crystallise or unmix.", "cell": "Number 3 of 6. One cell's values scatter about the glass's.", "atoms_in_the_cell": {"Nb": 9, "O": 67, "Ta": 9, "Ti": 11}, "structure": {"method": "A learned potential's quench, last relaxed in r²SCAN+rVV10 by our DFT code.", "cubic_cell_side_angstrom": 10.875, "positions_angstrom": {"Nb": [[3.2, 1.99, 0.39], [10.32, 2.27, 0.58], [8.95, 7.79, 10.0], [7.31, 9.38, 3.61], [6.44, 5.37, 9.18], [7.03, 4.46, 5.66], [5.93, 1.04, 4.99], [2.35, 0.76, 5.96], [3.82, 3.04, 8.08]], "O": [[2.92, 5.3, 8.18], [1.48, 9.82, 9.5], [9.02, 6.45, 2.27], [7.82, 0.69, 4.41], [8.66, 3.45, 4.66], [3.76, 8.19, 8.38], [2.22, 1.93, 7.3], [1.63, 7.91, 6.28], [4.87, 1.69, 8.18], [9.95, 0.46, 0.02], [2.97, 5.86, 5.56], [5.83, 5.41, 4.62], [10.7, 5.42, 7.57], [6.14, 10.57, 6.36], [2.93, 5.22, 0.1], [10.25, 3.16, 9.84], [7.79, 4.26, 10.01], [4.92, 6.08, 1.56], [6.72, 7.96, 2.57], [0.22, 8.19, 3.56], [4.86, 2.84, 0.69], [2.51, 7.73, 0.25], [5.71, 9.98, 8.96], [3.95, 3.54, 6.16], [8.27, 6.26, 8.47], [3.09, 4.46, 3.19], [3.41, 7.25, 3.24], [1.0, 10.33, 6.77], [1.35, 10.27, 1.61], [9.91, 3.93, 1.53], [5.13, 4.12, 9.2], [7.39, 6.64, 0.02], [10.42, 8.38, 0.13], [8.4, 1.86, 1.36], [5.11, 6.67, 9.85], [1.29, 2.14, 1.01], [1.28, 4.25, 6.18], [10.02, 10.62, 4.91], [6.46, 2.64, 5.85], [5.77, 10.32, 3.65], [9.79, 5.9, 10.41], [3.23, 1.28, 2.27], [10.02, 8.08, 6.06], [8.62, 10.02, 2.34], [1.5, 7.22, 8.66], [2.7, 2.83, 9.68], [7.11, 4.25, 1.71], [1.75, 10.47, 4.3], [6.64, 7.94, 7.51], [1.08, 6.05, 2.01], [6.31, 5.11, 7.26], [4.96, 8.91, 0.67], [5.94, 2.14, 3.22], [4.73, 8.1, 5.68], [6.5, 0.61, 0.6], [10.61, 1.56, 2.92], [3.65, 0.35, 10.57], [4.1, 0.96, 5.21], [10.52, 2.31, 5.85], [9.22, 8.53, 8.35], [3.43, 10.2, 7.04], [10.68, 5.33, 4.52], [8.46, 5.84, 5.81], [7.82, 9.22, 10.69], [8.79, 3.81, 7.34], [1.98, 2.15, 4.52], [7.68, 8.49, 5.2]], "Ta": [[3.16, 6.56, 9.66], [5.24, 9.2, 7.27], [8.38, 7.5, 6.77], [8.65, 5.17, 0.97], [6.51, 2.48, 1.57], [2.97, 5.86, 1.98], [2.04, 9.03, 7.87], [9.5, 1.61, 4.44], [0.34, 9.22, 5.14]], "Ti": [[1.23, 9.09, 0.28], [5.91, 7.39, 1.0], [4.34, 6.69, 4.71], [10.16, 4.18, 5.96], [1.63, 0.8, 2.81], [10.65, 6.47, 3.16], [9.5, 4.63, 8.79], [2.65, 3.85, 4.99], [5.28, 10.37, 10.6], [1.64, 6.01, 7.0], [8.37, 10.77, 0.74]]}}, "density": {"method": "The volume that VASP's r²SCAN+rVV10 gave after the learned potential's quench.", "known_error": "It was 4% from the measured density (root mean square) in 45 oxide glasses and dense films.", "g_per_cm3": 5.25}, "thermal_conductivity": {"method": "Calculated by the harmonic theory of Allen and Feldman, in r²SCAN+rVV10 without spin, by our plane-wave PAW DFT code. That relaxed the cell's atoms again at its volume, to 0.003 eV/Å, and found its force constants by perturbation theory, at 500 eV and Γ. They were interpolated to 4×4×4 wavevectors, with the long-ranged forces of the Born charges. A mode's diffusivity sums its couplings to the others by the heat flux, and we gave that sum's delta function a Gaussian's standard deviation of 1.2 meV, which is four spacings of the lower half of the modes. The modes have Bose–Einstein statistics, and the structure is frozen at every temperature. Anharmonicity, the long free paths of sound waves, any electrons' heat and a film's interfaces are left out.", "known_error": "It usually reads low, and it failed its check on films. For about 55 bulk oxide glasses at room temperature, it gave a median 0.8 of the measured value, and 0.65 to 1.1 for eight in ten. About a quarter of those were measured as diffusivities, which we multiplied by our own heat capacities. For 19 oxide and nitride films the median was 0.8 too, but that range was 0.5 to 1.6, and it predicted the changes between one laboratory's films no better than assuming none. In–Zn and In–Ga–Zn oxides read 0.45 to 0.75, and no oxide of Hf or Zr could be checked. Other temperatures are nearly unchecked, and the cold values can be much lower still, as Si₃N₄'s was at 100 K.", "at_300_k_w_per_m_k": 0.756, "along_x_y_and_z_at_300_k_w_per_m_k": [0.731, 0.772, 0.767], "by_temperature_w_per_m_k": {"100 K": 0.381, "150 K": 0.524, "200 K": 0.627, "250 K": 0.701, "300 K": 0.756, "400 K": 0.828, "500 K": 0.869, "600 K": 0.895}}, "dielectric_response": {"method": "Perturbation theory in r²SCAN+rVV10 by our DFT code, on a shifted 2×2×2 mesh, with the ions' part from the harmonic modes at Γ. One soft mode can dominate that part in a cell.", "known_error": "These weren't themselves checked against measurements. In 356 oxide cells both constants were a median 2% above those of a method in VASP, whose static constant erred by about 25% against measured oxides. That one was 1.6 to 1.8 times too high for five of nine films with much La or Zr, and only 0.4 to 0.6 of the four highest measured constants, those of Nb₂O₅, SrTa₂O₆, LaLuO₃ and a bismuth borate.", "electronic_dielectric_constant": 4.68, "static_dielectric_constant": 20.6, "mean_born_charges_e": {"Nb": 6.3, "O": -2.53, "Ta": 6.45, "Ti": 5.0}}, "run_times": ["r²SCAN+rVV10 relaxation, perturbation theory with a field and Allen–Feldman sums in our DFT code (96 atoms): 496 s on 16 vCPUs (AMD EPYC)."]}